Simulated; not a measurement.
{"formula": "BaTa2O6", "space_group": "Pmma", "property": "band gap", "method": {"name": "HSE06, without phonons or spin–orbit coupling, but for the values that name the coupling", "program": "dft"}, "notes": ["The change that spin–orbit coupling makes to the gap is from HSE06 made self-consistent with it.", "Coordinates of k are in the reciprocal axes of the conventional cell."], "values": {"band_gap_eV": 4.06, "gap_type": "indirect", "valence_top_at": "zone-boundary point k = (0, 0.5, 0)", "conduction_bottom_at": "zone-boundary point k = (0.5, 0, 0.5)", "least_direct_gap_eV": 4.65, "least_direct_gap_at": "zone-boundary point k = (0, 0, 0.5)", "band_gap_with_spin_orbit_eV": 4.03, "least_direct_gap_with_spin_orbit_eV": 4.59}, "measured": ["Measured on BaTa2O6 (orthorhombic): band gap 4.1 eV.", "Measured on BaTa2O6 (tetragonal, P4/mbm): band gap 3.8 eV."], "structure": {"cell": {"a": 10.467, "b": 3.922, "c": 6.194}, "sites": [["Ba", "2e", 0.25, 0, 0.1848], ["Ta", "4j", 0.0759, 0.5, 0.7151], ["O", "2b", 0, 0.5, 0], ["O", "2f", 0.25, 0.5, 0.8377], ["O", "4i", 0.0815, 0, 0.7205], ["O", "4j", 0.1083, 0.5, 0.3975]], "relaxed_in": "r²SCAN", "starting_structure": "a calculated one from the Open Quantum Materials Database"}, "ground_state": {"method": "r²SCAN", "program": "dft", "energy_above_hull_meV_per_atom": 24, "band_gap_eV": 3.07, "band_gap_with_spin_orbit_eV": 3.04, "magnetic_order": "none"}, "notes_on_the_results": {"notes": ["The remaining notes are on the crystal's structure and ground state.", "The crystal lies 24 meV per atom above another structure of this formula, one built by analogy with a form of BaNb₂O₆, in space group Pbam."], "on_the_method": {"known_error": "In our tests on 35 oxides of early transition metals to which it gave over 4 eV, HSE06's gap was always wider than the measured one, mostly an edge of absorption, by 1.0 eV on average."}}, "run_times": {"this_property": ["HSE06 single point with band energies, 2 runs (18 atoms): 13 s (20 k-points, bands at 2 k-points) and 23 s (30 k-points, bands at 6 k-points) on 16 vCPUs (AMD EPYC).", "HSE06+SOC single point with band energies (18 atoms, 20 k-points, bands at 2 k-points): 92 s on 16 vCPUs (AMD EPYC).", "Together these used 34 vCPU-minutes."]}}